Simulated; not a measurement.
{"material": "amorphous Si₃₉Ti₃₁Nb₃₀ oxide", "nominal_atomic_percent": {"Nb": 9.52, "O": 68.25, "Si": 12.38, "Ti": 9.84}, "how_its_cells_were_made": "The learned potential PET-MAD-S 1.6 cooled 6 melts of about 103 atoms (starting temperature 3700 to 4300 K) at 81 to 95 K/ps, with its pressure corrected to DFT's, to 45% of their starting temperature, and then to 300 K in a few ps. VASP, in r²SCAN+rVV10 without spin, then relaxed each glass's atoms and volume at 0 K. Springs kept the hot anions from pairing. So fast a quench leaves more disorder than a real glass has, and the composition may really crystallise or unmix.", "cell": "Number 6 of 6. One cell's values scatter about the glass's.", "atoms_in_the_cell": {"Nb": 10, "O": 69, "Si": 12, "Ti": 10}, "structure": {"method": "A learned potential's quench, last relaxed in r²SCAN+rVV10 by our DFT code.", "cubic_cell_side_angstrom": 11.066, "positions_angstrom": {"Nb": [[5.43, 6.15, 10.64], [0.07, 1.7, 4.77], [1.62, 4.83, 2.72], [5.91, 7.96, 3.46], [5.32, 8.41, 6.65], [7.82, 0.31, 10.56], [8.83, 5.64, 8.83], [8.25, 7.79, 5.91], [7.69, 3.43, 0.59], [2.33, 2.2, 9.53]], "O": [[3.6, 9.91, 9.37], [4.89, 10.38, 7.05], [2.27, 9.18, 2.11], [4.36, 5.3, 9.32], [0.63, 4.31, 1.14], [2.3, 10.37, 7.15], [4.64, 7.81, 8.35], [7.94, 8.19, 3.95], [0.95, 8.19, 6.3], [3.46, 8.29, 5.93], [7.23, 3.01, 6.8], [4.6, 5.97, 1.23], [9.39, 9.41, 6.38], [7.87, 1.61, 1.54], [3.95, 7.72, 10.83], [2.68, 3.62, 8.32], [8.53, 5.58, 4.49], [2.14, 6.39, 1.92], [7.43, 10.87, 8.86], [6.27, 4.12, 4.62], [7.17, 8.91, 7.14], [6.16, 0.46, 3.3], [4.92, 4.23, 6.93], [7.42, 2.25, 10.23], [4.14, 7.25, 3.55], [10.71, 5.8, 3.17], [0.58, 3.02, 9.7], [9.2, 1.28, 7.36], [0.52, 7.87, 0.5], [1.49, 9.84, 4.66], [6.17, 0.11, 0.54], [5.12, 1.97, 5.56], [7.1, 5.67, 9.12], [7.93, 4.03, 2.47], [0.39, 3.57, 3.93], [9.28, 3.94, 8.04], [7.2, 0.23, 5.85], [10.99, 5.85, 9.46], [0.12, 5.36, 6.2], [3.59, 1.24, 8.44], [3.4, 0.91, 1.86], [10.78, 8.71, 2.91], [9.16, 7.42, 9.89], [1.27, 1.11, 3.41], [10.01, 7.59, 4.96], [10.17, 0.0, 4.61], [6.55, 6.2, 2.99], [1.96, 7.82, 9.12], [8.37, 9.6, 0.17], [5.66, 9.31, 4.85], [8.83, 7.32, 1.43], [9.57, 3.08, 5.51], [6.34, 4.57, 0.21], [9.73, 0.74, 10.47], [3.31, 2.71, 11.03], [9.12, 4.41, 10.77], [6.33, 7.05, 5.76], [10.88, 9.55, 9.55], [0.29, 10.44, 0.95], [5.33, 8.68, 1.92], [1.33, 0.61, 9.96], [8.86, 6.54, 7.16], [3.72, 10.99, 4.45], [2.9, 5.87, 7.17], [2.07, 5.68, 4.44], [5.42, 2.44, 1.64], [0.99, 1.65, 6.2], [6.73, 7.51, 10.91], [3.04, 3.58, 2.42]], "Si": [[6.34, 1.07, 1.84], [0.71, 9.04, 1.63], [3.47, 8.31, 9.42], [11.06, 10.9, 10.47], [8.81, 2.8, 6.98], [7.26, 4.92, 3.64], [2.18, 9.25, 6.02], [3.76, 4.73, 7.92], [5.87, 3.33, 5.98], [3.63, 10.78, 8.0], [8.25, 8.02, 0.06], [3.78, 2.43, 1.51]], "Ti": [[9.49, 7.19, 3.11], [10.73, 9.37, 4.89], [1.64, 6.37, 6.02], [10.99, 4.38, 10.58], [2.56, 10.95, 3.14], [3.68, 7.5, 1.8], [8.22, 10.78, 7.13], [5.49, 0.28, 4.99], [10.29, 4.76, 4.78], [0.24, 7.79, 9.81]]}}, "density": {"method": "The volume that VASP's r²SCAN+rVV10 gave after the learned potential's quench.", "known_error": "It was 4% from the measured density (root mean square) in 45 oxide glasses and dense films.", "g_per_cm3": 3.49}, "thermal_conductivity": {"method": "Calculated by the harmonic theory of Allen and Feldman, in r²SCAN+rVV10 without spin, by our plane-wave PAW DFT code. That relaxed the cell's atoms again at its volume, to 0.003 eV/Å, and found its force constants by perturbation theory, at 500 eV and Γ. They were interpolated to 4×4×4 wavevectors, with the long-ranged forces of the Born charges. A mode's diffusivity sums its couplings to the others by the heat flux, and we gave that sum's delta function a Gaussian's standard deviation of 1.2 meV, which is four spacings of the lower half of the modes. The modes have Bose–Einstein statistics, and the structure is frozen at every temperature. Anharmonicity, the long free paths of sound waves, any electrons' heat and a film's interfaces are left out.", "known_error": "It usually reads low, and it failed its check on films. For about 55 bulk oxide glasses at room temperature, it gave a median 0.8 of the measured value, and 0.65 to 1.1 for eight in ten. About a quarter of those were measured as diffusivities, which we multiplied by our own heat capacities. For 19 oxide and nitride films the median was 0.8 too, but that range was 0.5 to 1.6, and it predicted the changes between one laboratory's films no better than assuming none. In–Zn and In–Ga–Zn oxides read 0.45 to 0.75, and no oxide of Hf or Zr could be checked. Other temperatures are nearly unchecked, and the cold values can be much lower still, as Si₃N₄'s was at 100 K.", "at_300_k_w_per_m_k": 0.843, "along_x_y_and_z_at_300_k_w_per_m_k": [0.844, 0.851, 0.833], "by_temperature_w_per_m_k": {"100 K": 0.414, "150 K": 0.576, "200 K": 0.692, "250 K": 0.778, "300 K": 0.843, "400 K": 0.931, "500 K": 0.985, "600 K": 1.02}}, "dielectric_response": {"method": "Perturbation theory in r²SCAN+rVV10 by our DFT code, on a shifted 2×2×2 mesh, with the ions' part from the harmonic modes at Γ. One soft mode can dominate that part in a cell.", "known_error": "These weren't themselves checked against measurements. In 356 oxide cells both constants were a median 2% above those of a method in VASP, whose static constant erred by about 25% against measured oxides. That one was 1.6 to 1.8 times too high for five of nine films with much La or Zr, and only 0.4 to 0.6 of the four highest measured constants, those of Nb₂O₅, SrTa₂O₆, LaLuO₃ and a bismuth borate.", "electronic_dielectric_constant": 3.79, "static_dielectric_constant": 13.3, "mean_born_charges_e": {"Nb": 5.85, "O": -2.21, "Si": 3.91, "Ti": 4.72}}, "run_times": ["r²SCAN+rVV10 relaxation, perturbation theory with a field and Allen–Feldman sums in our DFT code (101 atoms): 498 s on 16 vCPUs (AMD EPYC)."]}